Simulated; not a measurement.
{"material": "amorphous In₆₆Zn₃₄ oxide", "family": "amorphous oxide semiconductors", "design": {"base": "In", "second": "Zn", "second_percent": 34, "third": null, "third_percent": 0, "fourth": null, "fourth_percent": 0}, "nominal_atomic_percent": {"In": 28.33, "O": 57.08, "Zn": 14.59}, "method": "One cell of this glass, which learned potentials quenched from the melt and DFT then relaxed. One cell's values scatter about the glass's. Springs kept the hot anions from pairing. So fast a quench leaves more disorder than a real glass has, and the composition may really crystallise or unmix. VASP then calculated the cells in r²SCAN+rVV10 at one k-point, without spin. A cell counts as relaxed if no force is over 0.15 eV/Å. A learned potential proposes how the ions follow a strain or a field, and directions in which it slides are pinned. That can leave one cell's modulus a fifth too high. The moduli are Voigt's averages, an upper bound. Neighbours are counted within 1.32 times the cation's usual distance to its three nearest anions, and their means are over the cations. The mean bond length averages each kind of bond's median. The formation energy is from the elements' crystals and molecules, whose runs had their own cutoff and k-meshes, with no correction. The electrons' responses are plain r²SCAN's. ε∞ is from our DFT code, by perturbation theory on a 3×3×3 mesh, with the cells as VASP had relaxed them. The ions' part of κ is VASP's, with Born charges from a finite field at one k-point. The spectrum is VASP's, of independent electrons on a 3×3×3 mesh, with the empty bands raised by HSE06's shift. Tauc's line is fitted where α is 30,000 to 200,000 per cm, and no gap is given where it ends well below the cells' lowest transitions. The index is at 633 nm, from our DFT code's ε∞, with that spectrum's dispersion.", "check_against_measurements": {"summary": "Against measurements on dense films and bulk glasses of oxides and oxynitrides, this method's mean error, and its root-mean-square error in a change, were: density 1% low and 5% (45 cases); Young's modulus 18% low and 21% (29 cases); index 1% high and 3% (34 cases); dielectric constant κ 3% low and 37% (76 cases); Tauc gap 13% low and 23% (31 cases, and 1 with no value). Over amorphous materials of all sorts, they were 1% high and 2% for 50 bond lengths, and 1% high and 13% for 53 coordination numbers. No formation energy or thermal conductivity was compared. Those cases had ε∞ from VASP's finite field at one k-point, so the index and κ with our DFT code's ε∞ haven't been compared with measurements.", "properties": {"density": {"bar": "met", "least_change_taken_as_resolved": "12%"}, "Young's modulus": {"bar": "missed, with an error in a change of 21% (23% among films), against a bar of 11% and 64% for predicting no change", "least_change_taken_as_resolved": "26%"}, "refractive index": {"bar": "missed, with an error in a change of 4.1% among films, against a bar of 3.5% and 19% for predicting no change", "least_change_taken_as_resolved": "7%"}, "dielectric constant κ": {"bar": "missed, with an error in a change of 37% (45% among films), against a bar of 15% and 90% for predicting no change", "least_change_taken_as_resolved": "57%"}, "mean bond length": {"bar": "missed, with an error in a change of 2.7% among films, against a bar of 2% and 22% for predicting no change", "least_change_taken_as_resolved": "4%"}, "mean coordination number": {"bar": "missed, with an error in a change of 13% (15% among films), against a bar of 10% and 69% for predicting no change", "least_change_taken_as_resolved": "17%"}}}, "atoms_in_the_cell": {"In": 28, "O": 57, "Zn": 15}, "density_g_per_cm3": 6.519, "youngs_modulus_gpa": 101.431, "mean_coordination": 5.023, "mean_bond_length_angstrom": 2.102, "formation_energy_ev_per_atom": -1.708, "static_dielectric_constant": 18.968, "refractive_index": 2.223, "bulk_modulus_gpa": 112.249, "shear_modulus_gpa": 37.584, "electronic_dielectric_constant": 4.548, "hse06_gap_between_levels_at_gamma_ev": 1.867, "failures": [], "structure_from_the_learned_potential": {"cubic_cell_side_angstrom": 10.943, "positions_angstrom": {"In": [[10.116, 7.932, 1.495], [0.893, 7.29, 7.185], [6.104, 0.989, 5.272], [4.603, 4.37, 10.555], [9.11, 3.066, 5.622], [2.121, 1.498, 10.432], [0.948, 4.781, 10.741], [5.224, 10.232, 2.546], [7.542, 5.468, 0.309], [10.549, 10.208, 9.87], [9.342, 2.554, 0.113], [1.727, 1.624, 5.619], [7.48, 0.706, 8.348], [8.985, 5.434, 8.242], [6.806, 8.653, 6.079], [3.694, 9.452, 5.312], [4.184, 1.358, 7.936], [8.313, 10.605, 1.469], [0.177, 2.122, 2.753], [5.722, 1.342, 0.022], [3.352, 2.896, 2.314], [6.756, 2.951, 2.771], [2.218, 10.054, 1.8], [9.691, 10.674, 6.552], [10.876, 2.457, 8.212], [1.951, 7.845, 10.344], [6.02, 4.144, 7.681], [2.515, 4.603, 7.874]], "O": [[3.371, 6.247, 3.531], [5.512, 5.975, 0.717], [6.684, 4.219, 9.655], [2.051, 8.791, 6.327], [3.351, 10.263, 3.451], [0.277, 3.311, 6.322], [9.759, 1.081, 1.605], [1.98, 1.439, 1.597], [8.659, 6.465, 1.886], [10.901, 1.311, 9.99], [0.618, 0.595, 7.174], [7.656, 2.129, 4.476], [7.483, 10.63, 6.402], [9.057, 1.725, 7.277], [5.626, 0.076, 9.088], [0.7, 8.709, 8.743], [8.948, 9.208, 2.893], [6.045, 2.081, 7.177], [5.749, 9.925, 4.6], [4.397, 5.304, 8.579], [8.124, 3.746, 1.352], [4.16, 2.367, 9.841], [6.872, 7.773, 7.988], [0.694, 6.682, 0.759], [4.765, 7.828, 6.236], [10.117, 3.626, 3.903], [2.163, 3.187, 4.071], [3.137, 2.908, 6.813], [10.866, 3.715, 1.258], [9.882, 3.953, 9.429], [5.207, 3.024, 1.276], [3.62, 0.446, 6.102], [2.814, 0.126, 8.976], [7.702, 7.224, 4.809], [8.99, 10.035, 8.487], [1.636, 3.28, 9.29], [1.332, 9.896, 10.941], [6.237, 8.607, 1.738], [5.116, 4.901, 5.883], [7.867, 4.563, 6.629], [0.306, 0.696, 4.318], [1.532, 6.096, 9.061], [2.851, 4.395, 0.822], [4.054, 8.078, 9.672], [10.144, 8.934, 5.604], [0.054, 6.211, 3.744], [0.752, 8.786, 2.68], [7.788, 1.221, 10.389], [9.096, 9.188, 0.086], [3.047, 8.055, 1.274], [8.652, 6.605, 9.883], [4.898, 2.25, 3.905], [4.235, 10.806, 0.701], [10.107, 6.287, 6.762], [6.43, 4.978, 3.309], [2.051, 5.743, 6.173], [6.635, 0.75, 1.986]], "Zn": [[6.848, 5.471, 5.086], [4.879, 5.771, 2.567], [9.782, 4.945, 2.508], [0.818, 4.707, 4.848], [8.186, 8.383, 9.273], [1.792, 6.993, 2.632], [4.994, 7.243, 8.192], [4.202, 9.958, 9.865], [1.783, 10.071, 7.709], [3.765, 6.345, 5.407], [4.837, 7.805, 0.617], [7.515, 7.756, 2.921], [9.729, 7.102, 4.989], [10.652, 9.789, 3.936], [4.048, 3.45, 5.148]]}}, "structure_relaxed_by_dft": {"cubic_cell_side_angstrom": 10.917, "positions_angstrom": {"In": [[10.083, 7.902, 1.508], [0.853, 7.288, 7.138], [6.057, 0.969, 5.257], [4.597, 4.37, 10.524], [9.081, 3.051, 5.611], [2.116, 1.483, 10.412], [0.937, 4.77, 10.71], [5.197, 10.211, 2.529], [7.531, 5.462, 0.323], [10.513, 10.187, 9.857], [9.324, 2.545, 0.119], [1.729, 1.626, 5.614], [7.466, 0.705, 8.322], [8.923, 5.43, 8.237], [6.8, 8.624, 6.079], [3.699, 9.427, 5.297], [4.186, 1.36, 7.918], [8.282, 10.577, 1.488], [0.186, 2.119, 2.76], [5.711, 1.343, 0.023], [3.347, 2.892, 2.304], [6.74, 2.936, 2.767], [2.202, 10.038, 1.796], [9.683, 10.645, 6.535], [10.852, 2.457, 8.202], [1.936, 7.825, 10.307], [5.998, 4.134, 7.65], [2.488, 4.595, 7.845]], "O": [[3.359, 6.233, 3.523], [5.504, 5.972, 0.704], [6.702, 4.25, 9.61], [2.068, 8.767, 6.319], [3.333, 10.247, 3.448], [0.285, 3.302, 6.31], [9.74, 1.07, 1.617], [1.971, 1.429, 1.602], [8.623, 6.452, 1.9], [10.869, 1.311, 9.976], [0.635, 0.593, 7.168], [7.623, 2.106, 4.475], [7.468, 10.596, 6.378], [9.044, 1.718, 7.266], [5.621, 0.061, 9.059], [0.675, 8.684, 8.718], [8.928, 9.189, 2.914], [6.044, 2.077, 7.162], [5.749, 9.868, 4.562], [4.375, 5.279, 8.555], [8.109, 3.735, 1.352], [4.167, 2.374, 9.808], [6.884, 7.7, 7.973], [0.691, 6.669, 0.754], [4.768, 7.813, 6.232], [10.075, 3.614, 3.894], [2.138, 3.17, 4.054], [3.131, 2.896, 6.793], [10.846, 3.701, 1.261], [9.864, 3.955, 9.416], [5.2, 3.033, 1.261], [3.696, 0.457, 6.061], [2.82, 0.136, 8.951], [7.678, 7.208, 4.8], [8.966, 10.011, 8.465], [1.642, 3.265, 9.272], [1.34, 9.888, 10.899], [6.251, 8.622, 1.693], [5.091, 4.902, 5.867], [7.841, 4.547, 6.605], [0.286, 0.693, 4.337], [1.515, 6.082, 9.032], [2.841, 4.39, 0.819], [4.031, 8.051, 9.629], [10.158, 8.888, 5.62], [0.051, 6.202, 3.717], [0.752, 8.767, 2.67], [7.771, 1.22, 10.365], [9.073, 9.17, 0.104], [3.046, 8.05, 1.262], [8.674, 6.595, 9.897], [4.868, 2.245, 3.877], [4.21, 10.804, 0.695], [10.06, 6.251, 6.74], [6.409, 4.959, 3.291], [2.029, 5.74, 6.151], [6.61, 0.759, 1.992]], "Zn": [[6.831, 5.456, 5.067], [4.861, 5.755, 2.548], [9.743, 4.925, 2.498], [0.808, 4.697, 4.834], [8.178, 8.36, 9.27], [1.789, 6.969, 2.614], [4.985, 7.199, 8.168], [4.199, 9.924, 9.843], [1.786, 10.033, 7.714], [3.744, 6.343, 5.401], [4.834, 7.794, 0.595], [7.474, 7.749, 2.924], [9.691, 7.071, 4.961], [10.623, 9.76, 3.934], [4.041, 3.451, 5.129]]}}, "run_times": ["r²SCAN response to a field in our DFT code, 4 runs (98 to 100 atoms): 27 to 34 s each on one H100."]}